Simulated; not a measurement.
{"what": "The passage of one Hf atom through monolayer 1H-MoSe₂ with one Mo vacancy.", "series": ["Metals through monolayer 1H-MoSe₂ with one Mo vacancy (the metal changes)", "Hf through openings in monolayer 1H-MoSe₂ (the opening changes)", "Hf through sheets with one metal vacancy (the sheet changes)"], "method": "Plane-wave PAW DFT in our DFT code, with a smooth cutoff about 450 eV, Gaussian smearing of 0.01 eV, a dipole correction and a search for lower electronic states at each minimum and top. Structures, and every value that names no other method, are from r²SCAN+rVV10 on Γ alone, at its own lattice constant. The values of HSE06+rVV10, rev-vdW-DF2, RPBE are single points at those structures, and not their own minima or saddles. HSE06's rVV10 has our DFT code's own fitted damping. RPBE has no dispersion. Each value under energies includes the change that r²SCAN+rVV10 gave on a Γ-centred 3×3 k-mesh. The periodic cell is neutral, with one guest, and the sheet free-standing, with no substrate, metal film or field. Energies are static, with no zero-point or thermal terms, and with collinear spin and no spin–orbit coupling.", "search": "The learned potential PET-MAD-S 1.6 proposed the structures: it dropped the atom on up to ten spots of each face (or of one, where they're alike) and put it at 16 random places in the sheet, all within 2.5 Å of the defect's middle. The minima and tops given here were then relaxed in r²SCAN+rVV10, with every atom free and the cell fixed, the tops by a climbing elastic band. The atom was also dropped into the widest channel in r²SCAN+rVV10 itself. The path is the lowest over all those hops, which may be joined through copies by symmetry. Hops that looked far lower than the highest weren't climbed. No path was tried on which the atom stays behind in place of one of the sheet's, so a lower route may exist.", "lab_check": "The barriers are unchecked, as we found no measured one for a metal's passage through a known opening. Against related measurements, mostly on supported sheets or bulk crystals, r²SCAN+rVV10 missed two of our marks. Taking a top under the free atom's energy plus 0.3 eV as passable, it gave 4 of 5 reported outcomes (3 of them inferred with DFT's help), but not the only one that was blocked, Au at bilayer silica. For K on graphene it gave a binding 46% (0.46 eV) stronger, and a height just over 7% lower, than those on graphite, against marks of 25% and 7%. It met our marks on 6 bond lengths in graphene's holes (1.2% off on average; 4 are EXAFS fits of N-doped carbon powders) and on adatoms' sites and magnetism (5 of 6 right, but not Co's site).", "known_errors": "The search can miss a lower path or minimum. A second one, with other random starts and twice the effort, moved 5 of 58 random cases' barriers by over 0.1 eV: one down by 0.4 eV (53%), and four up by 8 to 14%. Another learned potential led DFT to a barrier over 0.1 eV lower in 2 of 27 (by 4 to 5%), and to such a deeper minimum in 1 of 28 (by 7% of its binding). Cells about twice as large moved 10 barriers by 0.05 eV on average (1.5% of their mean, but 45% of the smallest), and their binding energies by up to 7%, though the cases that depend most on the k-mesh weren't among them. In 4 cases VASP, on the same structures, differed by up to 0.02 eV in the barrier (at most 8%) and up to 0.13 eV in the binding energy (29% of that one).", "definitions": "A minimum counts if the guest has pulled none of the sheet's atoms from its place and lies within 3.3 Å of the defect's axis, or else only where no other was found. A landing is the lowest such one that an atom dropped from that side relaxed into, which can lie within the sheet, or at which the proposed paths stopped at over 2.2 Å from the middle on that side, if the way from there has the same top. A barrier is the path's top over that landing, so it leaves out the energy to get away again afterwards. The binding energy is the free atom's and the empty sheet's, less that of the deepest minimum that counts, which needn't lie on the path. A height is over the sheet's middle plane, as that lies about the atom. The solid metal is hcp Hf.", "empty_sheet": {"cell": "Mo26Se54", "unstrained_lattice_constant_A": 3.304, "faces_are_alike": true, "widest_straight_channel_radius_to_the_nuclei_A": 1.9, "cell_moment_muB": {"r²SCAN+rVV10": 4.0, "HSE06+rVV10": 4.0, "rev-vdW-DF2": 4.0, "RPBE": 4.0}, "highest_filled_and_lowest_empty_level_from_the_upper_vacuum_eV": {"r²SCAN+rVV10": [-5.33, -4.96], "HSE06+rVV10": [-5.62, -4.79]}, "about": "This is the lowest form that was found from starts near the plain cut. One whose atoms have hopped to other sites could be lower.", "largest_move_as_the_opening_relaxed_A": 0.11}, "free_atom_moment_muB": {"r²SCAN+rVV10": 2.0, "HSE06+rVV10": 2.0, "rev-vdW-DF2": 2.0, "RPBE": 2.0}, "outcome": "A trap lies on the path, out of which the atom has to climb about 6.8 eV in r²SCAN+rVV10, more than the barrier from above. A negative barrier means that those single points put the top's structure under the landing's, so that they show no barrier at that structure. In r²SCAN+rVV10 the opening holds the atom 11.1 eV more tightly than the perfect sheet does, so getting away costs more than passing.", "energies": {"barrier_from_above_eV": {"r²SCAN+rVV10": 0.06, "HSE06+rVV10": -0.07, "rev-vdW-DF2": 0.12, "RPBE": 0.13}, "binding_energy_eV": {"r²SCAN+rVV10": 13.4, "HSE06+rVV10": 13.98, "rev-vdW-DF2": 12.66, "RPBE": 11.78}, "top_over_the_free_atom_eV": {"r²SCAN+rVV10": -6.69, "HSE06+rVV10": -6.92, "rev-vdW-DF2": -6.23, "RPBE": -5.43}, "top_over_the_deepest_minimum_eV": {"r²SCAN+rVV10": 6.72, "HSE06+rVV10": 7.07, "rev-vdW-DF2": 6.42, "RPBE": 6.35}, "deepest_minimum_over_the_solid_metal_eV": {"r²SCAN+rVV10": -6.71}, "top_over_the_solid_metal_eV": {"r²SCAN+rVV10": 0.0}, "deepest_minimum_over_an_adatom_on_the_perfect_sheet_eV": {"r²SCAN+rVV10": -11.08, "HSE06+rVV10": -11.77, "rev-vdW-DF2": -10.55, "RPBE": -10.31}, "top_over_an_adatom_on_the_perfect_sheet_eV": {"r²SCAN+rVV10": -4.37, "HSE06+rVV10": -4.71, "rev-vdW-DF2": -4.13, "RPBE": -3.96}}, "agreement": {"barrier_from_above": "The 4 functionals span 0.20 eV, and differ in sign.", "binding_energy": "The 4 functionals span 2.20 eV (16% of r²SCAN+rVV10's value), and agree on the sign.", "top_over_the_free_atom": "The 4 functionals span 1.49 eV (22% of r²SCAN+rVV10's value), and agree on the sign."}, "landing_from_above": {"height_A": 2.69, "nearest_neighbours_A": {"Se": [2.41, 2.41, 2.41]}, "guest_hirshfeld_moment_muB": 0.1, "guest_bader_charge_e": 1.73, "largest_move_of_a_sheet_atom_A": 0.52, "cell_moment_muB": {"r²SCAN+rVV10": 2.0, "HSE06+rVV10": 0.0, "rev-vdW-DF2": 2.0, "RPBE": 2.0}, "highest_filled_and_lowest_empty_level_from_the_upper_vacuum_eV": {"r²SCAN+rVV10": [-4.46, -4.17], "HSE06+rVV10": [-4.63, -4.06]}}, "deepest_minimum": {"height_A": -0.0, "nearest_neighbours_A": {"Se": [2.61, 2.61, 2.61, 2.61, 2.65, 2.65], "Mo": [3.31, 3.31, 3.39, 3.39, 3.44, 3.44]}, "guest_hirshfeld_moment_muB": 0.17, "guest_bader_charge_e": 1.87, "largest_move_of_a_sheet_atom_A": 0.22, "cell_moment_muB": {"r²SCAN+rVV10": 2.0, "HSE06+rVV10": 2.0, "rev-vdW-DF2": 2.0, "RPBE": 2.0}, "highest_filled_and_lowest_empty_level_from_the_upper_vacuum_eV": {"r²SCAN+rVV10": [-5.51, -5.21], "HSE06+rVV10": [-5.76, -5.08]}}, "top_of_the_path": {"height_A": 2.32, "nearest_neighbours_A": {"Se": [2.42, 2.42, 2.42]}, "guest_hirshfeld_moment_muB": 0.55, "guest_bader_charge_e": 1.63, "largest_move_of_a_sheet_atom_A": 0.7, "cell_moment_muB": {"r²SCAN+rVV10": 2.0, "HSE06+rVV10": 0.0, "rev-vdW-DF2": 2.0, "RPBE": 2.0}, "highest_filled_and_lowest_empty_level_from_the_upper_vacuum_eV": {"r²SCAN+rVV10": [-4.78, -4.68], "HSE06+rVV10": [-4.78, -4.13]}, "energy_of_bending_the_sheet_alone_eV": 1.1}, "path": {"about": "From above to below, in r²SCAN+rVV10, without the finer mesh. Energies count from the landing from above, and the images' include the smearing's entropy.", "steps": [{"minimum_eV": 0.0, "height_A": 2.69, "nearest_neighbours_A": {"Se": [2.41, 2.41, 2.41]}}, {"hop": "climbed", "top_eV": 0.06, "images_height_A": [2.69, 2.32, 1.45, 0.61, 0.19, -0.0], "images_eV": [0.0, 0.06, -1.71, -5.13, -6.44, -6.7], "images_cell_moment_muB": [2.0, 2.0, 2.0, 2.0, 2.0, 2.0]}, {"minimum_eV": -6.7, "height_A": -0.0, "nearest_neighbours_A": {"Se": [2.61, 2.61, 2.61, 2.61, 2.65, 2.65], "Mo": [3.31, 3.31, 3.39, 3.39, 3.44, 3.44]}}, {"hop": "a copy of another by symmetry", "top_eV": 0.06, "images_height_A": [0.0, -0.19, -0.61, -1.45, -2.32, -2.69], "images_eV": [-6.7, -6.44, -5.13, -1.71, 0.06, 0.0], "images_cell_moment_muB": [2.0, 2.0, 2.0, 2.0, 2.0, 2.0]}, {"minimum_eV": 0.0, "height_A": -2.69, "nearest_neighbours_A": {"Se": [2.41, 2.41, 2.41]}}], "crosses_this_far_from_the_axis_A": 0.0}, "structures": {"about": "Cartesian positions in Å, from r²SCAN+rVV10, of the guest and of 24 of the sheet's atoms about its way.", "cell": [[14.866, 8.583, 0.0], [-14.866, 8.583, 0.0], [0.0, 0.0, 17.0]], "empty": ["Mo 3.31 0.01 0.00", "Se 4.94 -0.96 1.66", "Se 4.94 -0.96 -1.66", "Se -3.25 1.88 1.64", "Se -3.25 1.88 -1.64", "Se 1.57 -0.91 1.59", "Se 1.57 -0.91 -1.59", "Mo -1.61 2.92 0.00", "Se 0.03 1.91 1.59", "Se 0.03 1.91 -1.59", "Se -1.64 4.80 1.67", "Se -1.64 4.80 -1.67", "Mo 1.69 2.92 0.00", "Se 3.31 1.91 1.66", "Se 3.31 1.91 -1.66", "Mo -1.68 -2.93 0.00", "Se 0.00 -3.82 1.66", "Se 0.00 -3.82 -1.66", "Mo 1.65 -2.88 0.00", "Se 3.30 -3.80 1.66", "Se 3.30 -3.80 -1.66", "Mo -3.33 -0.07 0.00", "Se -1.64 -0.98 1.59", "Se -1.64 -0.98 -1.59"], "landing_from_above": ["Hf -0.03 -0.02 2.85", "Mo 3.38 0.05 0.07", "Se 5.05 -0.96 1.67", "Se 4.93 -0.93 -1.64", "Se -3.33 1.91 1.64", "Se -3.25 1.89 -1.63", "Se 1.93 -1.09 1.93", "Se 1.56 -0.89 -1.38", "Mo -1.64 2.93 0.04", "Se 0.02 2.21 1.93", "Se 0.02 1.80 -1.38", "Se -1.68 4.86 1.67", "Se -1.64 4.76 -1.66", "Mo 1.74 2.90 0.07", "Se 3.40 1.96 1.72", "Se 3.29 1.90 -1.62", "Mo -1.74 -2.94 0.01", "Se -0.01 -3.84 1.64", "Se 0.01 -3.76 -1.63", "Mo 1.72 -2.89 0.04", "Se 3.37 -3.88 1.67", "Se 3.30 -3.80 -1.66", "Mo -3.41 -0.04 0.01", "Se -1.93 -1.11 1.85", "Se -1.67 -0.96 -1.47"], "deepest_minimum": ["Hf 0.04 0.02 0.00", "Mo 3.35 0.01 0.00", "Se 4.99 -0.96 1.66", "Se 4.99 -0.96 -1.66", "Se -3.29 1.90 1.64", "Se -3.29 1.90 -1.64", "Se 1.74 -1.01 1.69", "Se 1.74 -1.01 -1.69", "Mo -1.66 2.96 0.00", "Se -0.01 2.01 1.69", "Se -0.01 2.01 -1.69", "Se -1.66 4.82 1.67", "Se -1.66 4.82 -1.67", "Mo 1.69 2.89 0.00", "Se 3.31 1.91 1.66", "Se 3.31 1.91 -1.66", "Mo -1.73 -2.92 0.00", "Se 0.00 -3.80 1.64", "Se 0.00 -3.80 -1.64", "Mo 1.73 -2.91 0.00", "Se 3.35 -3.85 1.67", "Se 3.35 -3.85 -1.67", "Mo -3.40 -0.04 0.00", "Se -1.74 -1.01 1.67", "Se -1.74 -1.01 -1.67"], "top_of_the_path": ["Hf 0.01 0.00 2.53", "Mo 3.40 0.04 0.14", "Se 5.11 -0.98 1.69", "Se 4.91 -0.93 -1.62", "Se -3.35 1.90 1.65", "Se -3.23 1.90 -1.62", "Se 2.06 -1.17 2.02", "Se 1.55 -0.89 -1.28", "Mo -1.65 2.96 0.08", "Se 0.02 2.37 2.02", "Se 0.01 1.78 -1.28", "Se -1.70 4.90 1.68", "Se -1.64 4.76 -1.65", "Mo 1.73 2.92 0.14", "Se 3.41 1.97 1.76", "Se 3.27 1.89 -1.56", "Mo -1.75 -2.95 0.00", "Se -0.02 -3.85 1.65", "Se 0.03 -3.75 -1.62", "Mo 1.73 -2.91 0.08", "Se 3.40 -3.92 1.68", "Se 3.30 -3.79 -1.65", "Mo -3.43 -0.04 0.00", "Se -1.99 -1.15 1.81", "Se -1.70 -0.98 -1.51"]}, "run_times": ["relaxation with r²SCAN+rVV10 in our DFT code (3 atoms): 7 s on 8 vCPUs (AMD EPYC).", "starting structures, relaxed by the learned potential PET-MAD-S 1.6 (80 atoms): 45 s on 4 vCPUs (AMD EPYC).", "r²SCAN+rVV10 relaxations in our DFT code, with searches for lower electronic states, 25 runs (80 to 81 atoms): 198 to 2,713 s each on 16 vCPUs (AMD EPYC, Intel Xeon).", "a search for resting places and paths, by the learned potential PET-MAD-S 1.6 (81 atoms): 227 s on 8 vCPUs (AMD EPYC).", "r²SCAN+rVV10 climbing elastic band in our DFT code, with a search for lower electronic states at its top (81 atoms): 1,480 s on 16 vCPUs (Intel Xeon).", "single points in our DFT code, with searches for lower electronic states, by r²SCAN+rVV10, rev-vdW-DF2, RPBE, 5 runs (1 to 81 atoms): 75 to 3,067 s each on 16 vCPUs (AMD EPYC, Intel Xeon).", "HSE06+rVV10 single point in our DFT code, started from r²SCAN+rVV10's, with searches for lower electronic states, 3 runs (81 atoms): 94 to 162 s each on one H100.", "single points in our DFT code, with searches for lower electronic states, by r²SCAN+rVV10 (80 atoms): 573 s on 16 vCPUs (AMD EPYC).", "HSE06+rVV10 single point in our DFT code, started from r²SCAN+rVV10's, with searches for lower electronic states, 2 runs (1 to 80 atoms): 18 to 81 s each on one H200.", "r²SCAN+rVV10 relaxation of the solid metal in our DFT code (2 atoms): 29 s on 8 vCPUs (AMD EPYC)."]}